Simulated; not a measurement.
{"formula": "ScInS3", "space_group": "Cmc2_1", "property": "point defect", "of": {"defect": "F on S's site", "site": ["S", "4a", 0, 0.0602, 0.7466]}, "method": {"name": "HSE06 supercell at one k-point, with the atoms held where r²SCAN+rVV10 left them after a search in PBEsol, and corrected for its size", "program": "VASP 6.6.1, with our DFT code for the band gap and the permittivities, and pydefect 0.10.1 for the correction"}, "notes": ["Charges from +1 to −1 were calculated, in a supercell of 50 atoms whose images lie 10.0 Å apart. There, at one mean-value k-point, away from Γ, VASP relaxed 13 defect structures with PBEsol, and then, with r²SCAN+rVV10, the best at each charge that the defect held. A relaxation stops, often at its first step in the second functional, once it is predicted to gain under 4 meV more in the first or 8 meV in the second, and that gain is counted. One that runs out of steps may have up to 50 meV left. The size correction (after Kumagai and Oba) uses a static permittivity of 7.9 to 15.0 by axis. Of three sites it is on the one that is lowest at a charge of +1, by 0.13 and 0.24 eV in PBEsol. Its other charges were started only there, and on another site its levels may differ.", "Only the nearest neighbours are listed, so longer bonds may be left out.", "The remaining notes are on the crystal's structure and ground state.", "The gap in r²SCAN+rVV10 is typically 20 to 30% too narrow, by our tests."], "caution": "Some of these results are doubtful; see the notes after them.", "structure": {"cell": {"a": 3.87, "b": 19.009, "c": 6.332}, "sites": [["Sc", "4a", 0, 0.1698, 0], ["In", "4a", 0, 0.3897, 0.0615], ["S", "4a", 0, 0.0602, 0.7466], ["S", "4a", 0, 0.2738, 0.2669], ["S", "4a", 0, 0.3924, 0.682]], "relaxed_in": "r²SCAN+rVV10", "starting_structure": "a calculated one from the Alexandria database"}, "values": {"host_band_gap_eV": 2.67, "stable_charges": [1, -1], "transition_levels": [{"charges": "+1/-1", "above_valence_band_eV": 1.79, "below_conduction_band_eV": 0.88}]}, "ground_state": {"method": "r²SCAN+rVV10", "program": "our DFT code", "energy_above_hull_meV_per_atom": 52, "magnetic_order": "none"}, "notes_on_the_results": {"notes": ["VASP then ran HSE06 on four of the defect's structures and on the perfect cell, with the atoms held. Those are the states that were stable in r²SCAN or might become so, and the hybrid hasn't tested any other charge. The valence-band top is the perfect cell's highest level, moved by r²SCAN's step from its k-point to the true top, and the gap of 2.7 eV is HSE06's by our DFT code.", "As the Fermi level rises through the gap, the defect's charge goes from +1 to −1. (+1/−1) lies 1.79 eV above the valence-band top and 0.88 eV below the conduction-band bottom. It takes more than one electron at once (negative U), and there the charge 0 lies 0.32 eV higher.", "Counting from the valence-band top, the study from r²SCAN+rVV10's energies, in the same gap, has (+1/−1) at 1.66 eV.", "At a charge of +1, it has 1 Sc at 2.20 Å and 2 In at 2.32 Å, where S had 2 In at 2.45 Å and 1 Sc at 2.63 Å, and lies 1.0 Å off the site. At a charge of −1, it has 1 Sc at 1.99 Å and 2 In at 2.50 Å, where S had 2 In at 2.45 Å and 1 Sc at 2.63 Å, and lies 0.8 Å off the site.", "HSE06 often makes so wide a gap too narrow, by a few tenths of an eV or, in the widest, by over 2 eV, so levels may lie further from one edge or both than is given, and one just inside the true gap may be missed."], "on_the_method": {"known_error": "Twenty donors' levels were 0.13 eV from measured ones on average, but the eight deeper than 0.1 eV were 0.3 off and the worst 1.2."}}, "run_times": {"this_property": ["Our DFT code, r²SCAN single point, 2 runs (10 atoms): 6 s (36 k-points) and 12 s (200 k-points) on 4 vCPUs (AMD EPYC).", "Our DFT code, r²SCAN single point with band energies, 2 runs (10 atoms, 36 k-points): 6 s (bands at 14 k-points) and 23 s (bands at 62 k-points) on 4 vCPUs (AMD EPYC).", "Our DFT code, HSE06 single point with band energies (10 atoms, 36 k-points, bands at 1 k-point): 43 s on 16 vCPUs (AMD EPYC).", "Our DFT code, r²SCAN single point with band energies (10 atoms, 135 k-points, bands at 4 k-points): 14 s on 4 vCPUs (AMD EPYC).", "Our DFT code, r²SCAN DFPT Γ-point phonons, permittivity and Born charges with their ground state (10 atoms, 60 k-points, further k-points of its own for the field's response): 54 s on 16 vCPUs (AMD EPYC).", "pydefect, finite-size charge corrections, 18 runs: 2 to 4 s each on 4 vCPUs (AMD EPYC), summing to 46 s.", "Its runs, timed or not, include those on the perfect crystal, and the semilocal search for the defect's structures."]}}